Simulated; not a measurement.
{"formula": "Sr", "space_group": "Fm-3m", "property": "the elastic constants, and the bulk, shear and Young's moduli", "method": {"name": "small strains, starting from the crystal as relaxed in optB88-vdW", "program": "VASP 6.6.1", "run_in": "optB88-vdW", "as_run": ["VASP strained the relaxed crystal, in optB88-vdW."], "in_general": "The cell is strained slightly along each independent direction, its atoms are relaxed, and the elastic constants are read from the stresses, in the ground state's own method and magnetic order. The moduli are Hill's means for a dense polycrystal at 0 K. They say how a perfect crystal gives at first, and nothing of when it yields or breaks. Our DFT code, VASP or ABINIT gives the forces and stresses, and our own scripts fit the constants to them. Outside our DFT code they also relax the atoms, and they correct VASP's stress for its cutoff."}, "notes": ["VASP strained the relaxed crystal, in optB88-vdW."], "caution": "Some of these results are doubtful; see the notes after them.", "values": {"bulk_modulus_in_GPa": 13, "shear_modulus_in_GPa": 7, "Young's_modulus_in_GPa": 19}, "structure": {"cell": {"a": 5.925}, "sites": [["Sr", "4a", 0, 0, 0]], "relaxed_in": "optB88-vdW", "starting_structure": "a measured one from the Crystallography Open Database"}, "notes_on_the_results": {"notes": ["Elastic constants in GPa (atoms relaxed under strains of about 2%): C₁₁ = 15.8, C₁₂ = 11.4, C₄₄ = 15.6.", "A polycrystal, by Hill's mean: bulk modulus 12.8 GPa, shear modulus 7.4 GPa, Young's modulus 18.5 GPa, Poisson's ratio 0.26. The crystal is so anisotropic that the mean is only a rough guide, since Reuss's and Voigt's bounds put the shear modulus between 4.5 and 10.2 GPa."]}, "run_times": {"this_calculation": ["The learned potential PET-OMat, finite-difference Hessian to precondition DFT's relaxation, 2 runs (1 atom): 1 to 2 s each on 4 vCPUs (Intel Xeon).", "VASP, optB88-vdW relaxation in a fixed cell for the elastic constants, 2 runs (1 atom, 20×20×20 k-mesh, 1 step): 97 s to 1.9 min each on 16 vCPUs.", "Together these used 56 vCPU-minutes."]}}